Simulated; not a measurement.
{"formula": "KLiPu2Te4", "space_group": "Cmcm", "property": "orbital make-up of the electronic states", "method": {"name": "r²SCAN+rVV10, with Löwdin's projections of the states", "program": "our DFT code", "known_error": "In our tests on 61 crystals, our DFT code and VASP agreed within 0.05 eV on a centre and 1 point on a share nine times in ten, but another choice of orbitals often changes a share by 10 to 60% of itself, and typically moves a centre by 0.1 eV, or by 0.3 for an early metal's d and 0.7 for a metal's p."}, "notes": ["Our DFT code projects the states on free atoms' orbitals, made orthogonal by Löwdin's method, and our own script averages over energy, so counts and shares are approximate.", "A shell's centre is the mean energy of the middle 80% of its filled states, over all its element's atoms, and its marks are the means around their 10% and 90% points. Its count includes its share of the bonds, so a formally empty shell has one too.", "Energies are from the valence-band top, and states are counted down to −12 eV, or −17 for K 3p, Pu 6d, Te 5s and Te 5p. A shell may have gaps between its marks, so its centre is a mean and needn't be a level. Weight in a distant band can pull a mark far out, and the centre too.", "In reality the 5f states of Pu are much changed by spin–orbit coupling and by correlation, which are left out, so their figures are only a rough guide.", "The shares of the highest filled and the lowest empty state are means over any states that are degenerate with them. Those within 0.3 eV can differ, since a flatter band nearby can outweigh that state.", "The rest of the states lies in shells that aren't named, such as most elements' outer s, or in no orbital, as between the atoms. Most metals' empty p shells aren't projected on, so their neighbours' counts and shares take in part of that weight.", "The d shell of Pu is wide enough to take in part of the neighbours' states, so its weight in the filled states can be too high.", "These states are calculated without spin–orbit coupling, which would split Te 5p.", "The remaining notes are on the crystal's structure and ground state.", "A partly filled 5f shell has several states in r²SCAN, and a calculation can end in one that is up to 0.1 eV per atom above the lowest, with another gap and another ranking of the magnetic orders.", "With moments on an open 5f shell, the gap in r²SCAN+rVV10 was typically one to two thirds of HSE06's in our tests, both without spin–orbit coupling, which may narrow them.", "r²SCAN+rVV10 can choose the wrong magnetic order, or give one to a crystal that really has none."], "caution": "The crystal's structure or ground state is in some doubt; see the notes after the results.", "values": {"filled_shells": {"K 3p": {"electrons_per_atom": 6.0, "centre_eV": -13.93, "lower_mark_eV": -14.0, "upper_mark_eV": -13.9}, "Pu 6d": {"electrons_per_atom": 2.1, "centre_eV": null, "lower_mark_eV": null, "upper_mark_eV": -1.3}, "Pu 5f": {"electrons_per_atom": 5.3, "centre_eV": -0.85, "lower_mark_eV": -1.8, "upper_mark_eV": -0.3}, "Te 5s": {"electrons_per_atom": 1.6, "centre_eV": -10.4, "lower_mark_eV": -10.8, "upper_mark_eV": -9.8}, "Te 5p": {"electrons_per_atom": 4.6, "centre_eV": -1.98, "lower_mark_eV": -3.2, "upper_mark_eV": -0.9}}, "shares_within_0.3_eV_of_the_valence_band_top_percent": {"Pu 5f": 57, "Te 5p": 39, "Pu 6d": 3, "the rest": 1}, "shares_within_0.3_eV_of_the_conduction_band_bottom_percent": {"Pu 5f": 87, "Te 5p": 7, "Pu 6d": 4, "the rest": 1}, "shares_of_the_highest_filled_state_percent": {"Te 5p": 64, "Pu 5f": 33, "Pu 6d": 1, "the rest": 2}, "shares_of_the_lowest_empty_state_percent": {"Pu 5f": 94, "Pu 6d": 2, "Te 5p": 2, "the rest": 1}}, "structure": {"cell": {"a": 4.534, "b": 15.108, "c": 15.634}, "sites": [["K", "4c", 0, 0.1154, 0.25], ["Li", "4c", 0, 0.8429, 0.25], ["Pu", "8f", 0, 0.3681, 0.0624], ["Te", "4a", 0, 0, 0], ["Te", "4c", 0, 0.441, 0.25], ["Te", "8f", 0, 0.2653, 0.6118]], "relaxed_in": "r²SCAN+rVV10", "starting_structure": "a calculated one from the Alexandria database"}, "ground_state": {"method": "r²SCAN+rVV10", "program": "our DFT code", "energy_above_hull_meV_per_atom": 16, "magnetic_order": "antiferromagnetic", "kind_of_order_is_decided_in_this_method": false}, "notes_on_the_results": {"notes": ["Part of Pu 6d lies far down, among the s bands, which pull its lower mark down to −10.5 eV, and can pull its centre too, which comes out at −3.43 eV, so neither is given as a value.", "The highest energy at which K 3p holds most of the states is −13.85 eV, and the next band begins 2.60 eV above that.", "The remaining notes are on the crystal's structure and ground state.", "The ground state's moments on plutonium are the spins alone, without the orbital moments that spin–orbit coupling brings. The real moments on plutonium, and their order, may be quite different, or they may vanish.", "The magnetic order is undecided, since a further order might lie lower by a rougher run, and the search that included it couldn't be completed."]}, "run_times": {"this_property": ["Our DFT code, r²SCAN+rVV10 single point with density of states (16 atoms, 147 k-points, 676-point k-mesh for the density of states, spin-polarised): 5.4 min on 16 vCPUs (AMD EPYC)."]}}